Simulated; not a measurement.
{"series": "Knocking atoms off α-cristobalite SiO₂(101) with 2.4 OSiMe₃ and 2.4 OH per nm², along the normal", "what_changes": "the kicked atoms", "about": "These values are gathered from the members' own records, and the series may have further members that aren't given here. A pair of members is compared in the methods that have both. The methods disagree on it if two put it in opposite orders, each by more than any stated margin, and it's otherwise too close to tell if one is within that margin. Signs are counted likewise. A percentage is null where the mean size is within the margin. Agreement between methods doesn't show that they're right.", "quantities": [{"quantity": "the least kick that takes it off, in eV", "methods_and_checks": ["Molecular dynamics in r²SCAN in VASP, on few k-points, with each threshold found to within 3%. Where surfaces are compared, each has one site, chosen for its few bonds to the host, and beside a foreign atom if any is. It needn't be the easiest site. A group's atoms all get the same velocity, and the threshold for a recoil of just one of them could be quite different. A sample was searched again in other functionals. Three thresholds in r²SCAN were checked against electron-beam damage. A threshold's largest part is the energy to free an atom, which was checked by 24 elements' cohesive energies, without zero-point or spin–orbit terms. In r²SCAN those are a mean of 0.36 eV (6%) off, and the differences between elements 0.51 eV (25%), of which 94% have the right sign. The three thresholds meet the marks that were set beforehand, and those differences miss theirs, of 20%. Neither check has a surface of this sort, so it's unchecked."], "members": [{"member": "CH₃ from atom 134, with 1 bond to Si", "r²SCAN": 4.87}, {"member": "H from atom 136, with 1 bond to C", "r²SCAN": 4.89}, {"member": "OH from atom 97, with 1 bond to Si", "r²SCAN": 7.21}, {"member": "Si(CH₃)₃ from atom 133, with 1 bond to O"}]}, {"quantity": "the frozen removal energy, in eV", "methods_and_checks": ["In VASP, on few k-points. The energy to take the kicked atoms far away with every atom frozen, theirs and the slab's, as single points on the r²SCAN structure. The slab and the free atoms are each neutral, and each the lowest that a few starting spins led to. The other methods start from r²SCAN's electronic states, and only rVV10 has long-range dispersion. Nothing relaxes, so it's more than a desorption energy. It can't be measured."], "members": [{"member": "CH₃ from atom 134, with 1 bond to Si", "r²SCAN": 4.26, "r²SCAN+rVV10": 4.36, "PBEsol": 4.58, "RPBE": 3.97, "HSE06": 4.35}, {"member": "H from atom 136, with 1 bond to C", "r²SCAN": 4.79, "r²SCAN+rVV10": 4.81, "PBEsol": 5.06, "RPBE": 4.75, "HSE06": 4.87}, {"member": "OH from atom 97, with 1 bond to Si", "r²SCAN": 6.01, "r²SCAN+rVV10": 6.11, "PBEsol": 6.29, "RPBE": 5.58, "HSE06": 5.94}, {"member": "Si(CH₃)₃ from atom 133, with 1 bond to O", "r²SCAN": 5.97, "r²SCAN+rVV10": 6.34, "PBEsol": 5.99, "RPBE": 4.99, "HSE06": 5.79}], "agreement": {"margin": 0.1, "all methods": {"on_each_member's_sign": {"agree": 4, "disagree": 0}, "on_each_pair's_order": {"agree": 5, "disagree": 1}}, "r²SCAN+rVV10 against r²SCAN": {"on_each_member's_sign": {"agree": 4, "disagree": 0}, "on_each_pair's_order": {"agree": 5, "disagree": 0, "too_close_to_tell": 1}, "mean_difference": 0.148, "mean_absolute_difference_as_percent_of_the_mean_size": 2.8, "mean_absolute_difference_in_changes_between_members_as_percent_of_their_mean_size": 16.3}, "PBEsol against r²SCAN": {"on_each_member's_sign": {"agree": 4, "disagree": 0}, "on_each_pair's_order": {"agree": 5, "disagree": 0, "too_close_to_tell": 1}, "mean_difference": 0.223, "mean_absolute_difference_as_percent_of_the_mean_size": 4.2, "mean_absolute_difference_in_changes_between_members_as_percent_of_their_mean_size": 14.2}, "RPBE against r²SCAN": {"on_each_member's_sign": {"agree": 4, "disagree": 0}, "on_each_pair's_order": {"agree": 5, "disagree": 0, "too_close_to_tell": 1}, "mean_difference": -0.435, "mean_absolute_difference_as_percent_of_the_mean_size": 8.3, "mean_absolute_difference_in_changes_between_members_as_percent_of_their_mean_size": 46.0}, "HSE06 against r²SCAN": {"on_each_member's_sign": {"agree": 4, "disagree": 0}, "on_each_pair's_order": {"agree": 5, "disagree": 0, "too_close_to_tell": 1}, "mean_difference": -0.02, "mean_absolute_difference_as_percent_of_the_mean_size": 2.0, "mean_absolute_difference_in_changes_between_members_as_percent_of_their_mean_size": 14.9}}}]}